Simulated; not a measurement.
{"film": "amorphous SnO₂", "defect": "one added H", "series": "Added H atoms in amorphous SnO₂, from site to site", "method": "Plane-wave PAW DFT in our DFT code, at the one k-point (¼, ¼, ¼) and at the film's own fixed lattice. r²SCAN found the structures, with the middle of a smooth cutoff at 330 eV in the searches and then at 540 eV. HSE06, DD-PBE0 and HISS are single points at those structures, at 510 eV. DD-PBE0 has 1/ε∞ = 0.259 of exact exchange, by the film's calculated ε∞, and HISS is a double range-separated hybrid. An even number of electrons was relaxed without spin, and then tested for a lower magnetic state in r²SCAN, but in the hybrids only at saddles with a narrow gap. \"HSE06, relaxed\" is no single point, but has each structure converged again in HSE06. At each charge DFT relaxed starting structures about the site, and for a full shell that stayed there a learned potential proposed more. The lowest form at the site was taken, which needn't be the lowest in the cell. Where hops were searched, it then settled, step by step, into any lower minimum that it reaches with its electrons kept, either over less than 0.2 eV or, if that minimum is no hop away, by a way no higher than its lowest hop. Values are for the settled form unless they say otherwise. H was searched throughout one sphere, of radius 3.5 Å about an O, so its forms lie at different places. At +1 it's a hydroxyl. At −1 it was searched as H⁻ on metal, and separately as a hydroxyl beside two electrons that metals trap within 4.2 Å of the H, and a level takes the lower of those in each method unless it says otherwise. That second search mostly began by drawing two metals together as the O between them made way, or by making room for a lone pair on any Sn, Sb or Ge. It had no learned potential, hops or settling, so how fast its form arises is unknown, and charge 0 wasn't started from it. A formation energy has the Fermi level at the conduction edge, counts O from ½O₂ and H from ½H₂ at rest, and has Kumagai and Oba's correction for a charge's images. A level (q/q′) is the Fermi level at which those charges tie. Levels are counted from the same method's conduction edge in the perfect cell, with its atoms at rest, so a negative one is in the gap and a positive one in the band. That edge is at Γ, from a 2×2×2 mesh. Electrons that spread over more than a quarter of the atoms are the band's, and give no value. Atoms' shares and charges, lengths and harmonic wavenumbers are r²SCAN's. A free energy adds the ideal gas and three modes for each atom that comes or goes, and no other change in the film's vibrations or edges. To see whether the glass itself had relaxed, each full shell's form was undone, with any missing O put back in the best of up to 25 holes. A form one hop away wasn't, and may include such a gain. It's the end of one of the lowest few hops, and others may end lower. A metal counts as bonded to O and to H within 2.6 and 2.35 Å for Sn. A bond to O is broken or made if it passes that by 0.15 Å on both sides. Coordinates are in Å from the O, the vacant site, the H or the middle of two H.", "film's_making": "The film is modelled by 6 cubic and periodic cells of 156 atoms, with no surface and no hydrogen of their own. They're fully oxidised (Sn at +4), so no cation dopes them, and they have no carriers. A learned potential cooled each from a melt, at 30 K/ps from 1,900 to 700 K, at no pressure. r²SCAN relaxed the cells to zero pressure, though a cube keeps a shear stress, mostly of 1 to 2 GPa, and aged them: it put a vacancy (neutral, and +2) or a proton at each O, or a hydride beside each metal atom, relaxed, undid that and relaxed again, and kept forms that were over 0.04 eV lower with no O–O or metal–metal bond. A wider search can still find lower ones. A sputtered or ALD film isn't made so, and its structure may differ.", "known_errors": "A random sample of defects was repeated, across some tens of amorphous oxides of In or Sn with various other cations. At the same structures, 34 r²SCAN levels differed in VASP by 0.03 eV, and 70 formation energies by 0.05 (root mean squares; 2 and 4% of the gap). From each method's conduction edge, 136 levels lay on average 0.53 eV higher in r²SCAN than in the RPA with G₀W₀'s edge, and 0.38 higher in HSE06 (20 and 14% of G₀W₀'s gap). DD-PBE0's and HISS's differed from the RPA's by 2 and 4% of it (root mean squares), though their gaps are 19 and 23% wider. None of those was a one-electron level, or that of a hydroxyl's own search. At 16 sites in ten oxides with other cations than In, Ga and Zn, about 50% more starts were added to r²SCAN's search for a hydroxyl at −1. Fourteen kept their energy within 0.05 eV. One came out 0.09 eV higher, and one 0.74 lower, which lowers its level by about a third of r²SCAN's gap. The following tests are of the same methods in amorphous In–Ga–Zn oxides. At 34 sites r²SCAN's search was repeated with twice the effort and another seed. Of their 60 forms, 49 kept their energy within 0.05 eV. Seven came out lower, by up to 0.4 eV (about 30% of r²SCAN's gap), and four higher, by up to 0.75. Forms in five compositions were relaxed again in cells eight times as large, in r²SCAN at the lower cutoff and with no new search. Some bare vacancies then gave their electrons to the band, and fell by 0.4 to 1.5 eV (30% of r²SCAN's gap or more), so the small cell can hold forms that a film wouldn't. They were all three neutral ones whose filled level lay within 0.3 eV of the conduction edge, three of 13 from there to 0.7, and seven of nine at +1 within 0.6, but none of 13 deeper forms. With electrons kept at the defect, 39 levels moved by 0.05 eV (root mean square; 4% of that gap), and 81 formation energies by 0.06, but 20 others, in which more than five atoms move over 0.5 Å, by 0.18 (15%). Those tests were made before the hydroxyl was searched at −1. With about twice the starts its energy stayed within 0.05 eV at 17 of 24 sites, fell at six, by up to 0.3 eV (about 25% of r²SCAN's gap), and rose at one, by 0.4. A site then also starts from the whole cell's other minima, which lowered about one in eight, by a median of 0.3 eV and up to 1.2. Others may be missed by as much. In cells eight times as large, 20 forms with two electrons trapped beside one H were relaxed again too. Five of the nine whose filled level lay over r²SCAN's conduction edge or within 0.3 eV of it gave them to the band, but none of 11 deeper ones. With their electrons kept, their levels moved by 0.05 eV (root mean square; 3% of r²SCAN's gap). With the hydroxyl, 13 r²SCAN levels differed in VASP by 0.02 eV (2% of the gap), and 11 lay on average 0.57 eV over the RPA's, HSE06's 0.36 over, DD-PBE0's 0.04 under and HISS's 0.06 over (19, 12, 1 and 2% of G₀W₀'s gap). The correction for images puts its whole charge at the H, which by a model of two point charges lowers its level by about 0.02 eV.", "lab_check": "Nothing that this method gives for defects in this film has been checked against measurements. Against six measured amorphous oxides with Sn or Mg, HSE06's gaps were on average 31% too narrow, and HISS's and DD-PBE0's 12 and 15% off (root mean squares). What follows is of the same method in oxides of In, Ga and Zn alone. We found no measured thermodynamic level or formation energy of this defect in an amorphous film, so those and their trends with composition are unchecked. r²SCAN and HSE06 make H a shallow donor in crystalline ZnO, In₂O₃ and β-Ga₂O₃, as H or muonium is observed to be, while DD-PBE0 and HISS put its (+1/−1) level 0.3 eV under β-Ga₂O₃'s conduction edge. In dense amorphous InGaZnO₄ each method makes the lowest H⁺ stabler than the lowest H⁻ up to the conduction edge, in all eight cells, and in HSE06 no neutral atom was stable at any of 58 sites, as measured carriers and muons imply. A hydroxyl beside two trapped electrons, which was searched after that check, is stabler than the cell's lowest H⁺ at the edge in one of them in DD-PBE0 and HISS, and in none in r²SCAN or HSE06. With no bar set, H⁻'s filled level there (at the 50 or so sites where it stood out from the valence band) was on average 27% shallower in HSE06 than a measured state that grows with H but may be OH's, and 3 to 6% deeper in HISS and DD-PBE0. Five of hydrogen's harmonic wavenumbers in crystalline ZnO and In₂O₃ were 5.3% from measured ones in r²SCAN (root mean square, with the stretches' anharmonicity taken out), which just misses our bar of 5%. HSE06's gap of amorphous InGaZnO₄ is 21% under measured ones, and DD-PBE0's and HISS's are 8 to 9% over.", "cell": {"atoms": "Sn52 O104", "side_Å": 12.57, "film's_density_g/cm³": 6.41}, "site": "cell 5, site 87, an O that was chosen at random, apart from its cell's others", "cell's_gap_eV": {"r²SCAN": 1.01, "HSE06": 2.04, "DD-PBE0": 2.82, "HISS": 3.04, "HSE06, relaxed": 2.14}, "calculated_static_permittivity_in_the_correction": 13.4, "charges": [{"charge": "+1", "starting_structures": "58, of which 15 went to another place or bonding", "hydrogen_is": "a hydroxyl", "hydrogen": [{"nearest_O_Å": 1.0, "next_O_Å": 1.76, "between_those_O_Å": 2.72, "nearest_O's_metals": "Sn at 2.05 Å (5 O), Sn at 2.06 Å (6 O)", "Bader_charge_e": 0.64}], "from_the_chosen_site_Å": 2.58, "film's_change": {"furthest_move": "O by 0.67 Å", "move_over_0.5_Å": "1 O"}, "atoms_within_3.5_Å_xyz": "H 0.00 0.00 0.00; O 0.32 -0.23 0.92; O -0.01 0.43 -1.70; Sn 0.14 1.58 1.88; Sn 1.34 -1.99 0.62; O 0.18 2.59 0.12; O -1.83 1.37 1.26; O -0.53 -2.59 0.03; O 1.97 -1.28 -1.21; O 2.71 1.07 -0.38; Sn 1.91 0.73 -2.24; Sn -1.59 0.99 -2.69", "H's_wavenumbers_cm⁻¹": [3097, 1328, 755], "formation_energy_eV": {"r²SCAN": -1.6, "HSE06": -1.55, "DD-PBE0": -1.22, "HISS": -1.3, "HSE06, relaxed": -1.46}, "of_which_the_images'_correction_in_r²SCAN_eV": 0.12, "to_add_for_a_free_energy_eV": {"for its H, against 0.05 bar of H₂": {"100 °C": 0.44, "250 °C": 0.56}}}, {"charge": "0", "searched_without": "any start from the hydroxyl beside trapped electrons, which with one electron may be a form too, and the lowest", "starting_structures": "3, of which 1 trapped their charge elsewhere in the film and 2 gave electrons to the conduction band", "no_form": "r²SCAN found none here, and the hybrids weren't tried."}, {"charge": "−1", "searched_as": "H⁻ on metal", "starting_structures": "45, of which 2 went to another place or bonding and 25 gave electrons to the conduction band", "hydrogen_is": "H on metal", "hydrogen": [{"nearest_O_Å": 2.427, "its_metals": "Sn at 1.69 Å (4 O)", "Bader_charge_e": -0.27}], "from_the_chosen_site_Å": 2.54, "film's_change": {"furthest_move": "O by 1.09 Å", "move_over_0.5_Å": "6 O and 4 Sn", "bonds_broken": "5 Sn–O", "bonds_made": "5 Sn–O"}, "atoms_within_3.5_Å_xyz": "H 0.00 0.00 0.00; Sn -0.35 0.92 -1.37; O 1.10 -0.27 2.15; O 0.48 -2.41 0.60; O -0.84 1.69 1.83; O -2.25 -0.53 1.31; O 1.38 0.87 -2.31; O -1.46 -2.23 -1.02; O -2.50 0.57 -1.39; O 1.24 2.60 0.49; Sn -1.56 -2.29 1.06; Sn 1.16 1.67 2.34; O -0.83 -0.34 -2.99; O -1.30 2.70 -0.98; Sn 2.21 -1.74 1.46; Sn 0.41 -2.92 -1.47; O 3.18 -1.10 -0.16; O 1.59 -1.72 -2.54", "H's_wavenumbers_cm⁻¹": [2032, 656, 588], "highest_filled_Kohn–Sham_level_with_over_8%_on_H,_where_near_or_over_the_valence_edge_eV": {"HSE06": -1.82, "DD-PBE0": -2.59, "HISS": -2.75}, "formation_energy_eV": {"r²SCAN": 2.19, "HSE06": 2.19, "DD-PBE0": 1.84, "HISS": 1.9, "HSE06, relaxed": 2.13}, "of_which_the_images'_correction_in_r²SCAN_eV": 0.07, "a_lower_form_one_hop_away": {"hop": "from H on metal to a hydroxyl", "barrier_in_r²SCAN_eV": 0.27, "formation_energy_eV": {"r²SCAN": 1.44, "HSE06": 1.51, "DD-PBE0": 1.2, "HISS": 1.53, "HSE06, relaxed": 1.43}}}, {"charge": "−1", "searched_as": "a hydroxyl beside two trapped electrons", "starting_structures": "121, of which 79 gave electrons to the conduction band, 11 went to another place or bonding and 4 trapped their charge elsewhere in the film", "hydrogen_is": "a hydroxyl", "hydrogen": [{"nearest_O_Å": 0.996, "next_O_Å": 1.7, "between_those_O_Å": 2.62, "nearest_O's_metals": "Sn at 2.07 Å (6 O), Sn at 2.08 Å (5 O)", "Bader_charge_e": 0.64}], "trapped_electrons": {"of_the_highest_filled_level": "Sn with 3 O has 32% (and gains 1.02 e)"}, "from_the_chosen_site_Å": 2.89, "film's_change": {"furthest_move": "Sn by 2.19 Å", "move_over_0.5_Å": "3 Sn and 4 O", "bonds_broken": "3 Sn–O", "bonds_made": "2 Sn–O"}, "atoms_within_3.5_Å_xyz": "H 0.00 0.00 0.00; O -0.66 -0.59 -0.46; O 1.02 1.35 0.08; O -0.92 -1.07 2.18; Sn -2.11 0.42 -1.53; Sn 1.41 1.37 -1.90; Sn -1.71 -2.09 0.51; O 1.64 -0.53 -2.19; O -1.86 2.15 -0.23; O -0.59 1.30 -2.55; Sn -0.09 2.90 0.52; O -0.80 2.03 2.32; Sn 1.37 -2.91 0.83; O -3.19 -0.97 -0.36; O 1.95 -1.47 2.45", "H's_wavenumbers_cm⁻¹": [3103, 1076, 865], "trapped_electrons'_Kohn–Sham_level_eV": {"r²SCAN": -0.49, "HSE06": -1.07, "DD-PBE0": -1.79, "HISS": -1.64}, "formation_energy_eV": {"r²SCAN": 0.64, "HSE06": 0.32, "DD-PBE0": -0.03, "HISS": -0.24}, "of_which_the_images'_correction_in_r²SCAN_eV": 0.1, "relaxed_at_+1,_in_r²SCAN_at_the_lower_cutoff": {"over_the_form_given_at_+1_eV": 1.83, "film's_furthest_atom_from_its_first_place_Å": 2.79}}], "level_(+1/−1)_from_the_conduction_edge_eV": {"r²SCAN": 1.12, "HSE06": 0.94, "DD-PBE0": 0.59, "HISS": 0.53}, "that_level_with_each_form_at_−1_eV": {"searched as H⁻ on metal": {"r²SCAN": 1.89, "HSE06": 1.87, "DD-PBE0": 1.53, "HISS": 1.6, "HSE06, relaxed": 1.79}, "searched as a hydroxyl beside two trapped electrons": {"r²SCAN": 1.12, "HSE06": 0.94, "DD-PBE0": 0.59, "HISS": 0.53}}, "that_level_with_the_lower_forms_one_hop_away_eV": {"r²SCAN": 1.12, "HSE06": 0.94, "DD-PBE0": 0.59, "HISS": 0.53}, "stable_charge_at_the_conduction_edge,_before_any_hop": {"r²SCAN": "+1", "HSE06": "+1", "DD-PBE0": "+1", "HISS": "+1"}, "those_methods_agree_on_it": true, "notes": ["In the first form at −1, the film doesn't go back once the defect is undone, but in r²SCAN stays 0.17 eV over where it began.", "In the second form at −1, relaxing in HSE06 led to another structure, with a move of 0.6 Å, so that has no value.", "In the second form at −1, the film doesn't go back once the defect is undone, but in r²SCAN stays 2.51 eV over where it began."], "note_on_the_runs": "A run of rough relaxations has up to four, with the time of all and the steps of the longest.", "run_times": ["rough r²SCAN relaxations of a search, in our DFT code, 66 runs (156 to 157 atoms): 65 to 1,795 s each on 4 vCPUs (AMD EPYC, Intel Xeon).", "relaxations with a learned potential, and not DFT, 2 runs (157 atoms): 6 to 7 s each on one shared H100.", "r²SCAN relaxation and single point, in our DFT code, 6 runs (156 to 157 atoms): 199 to 733 s each on 8 vCPUs (AMD EPYC, Intel Xeon).", "single points in HSE06, DD-PBE0, HISS, with the search for lower states, in our DFT code, 2 runs (157 atoms): 804 to 1,548 s each on 16 vCPUs (AMD EPYC, Intel Xeon).", "HSE06 relaxation and single point, in our DFT code, 2 runs (157 atoms): 539 to 1,204 s each on 16 vCPUs (AMD EPYC, Intel Xeon).", "r²SCAN force constants by finite differences, in our DFT code, 3 runs (157 atoms): 280 to 472 s each on 8 vCPUs (AMD EPYC, Intel Xeon).", "the molecule H₂ in each method, in our DFT code (2 atoms): 61 s on one H200.", "single points in HSE06, DD-PBE0, HISS, with the search for lower states, in our DFT code, 2 runs (156 to 157 atoms): 44 to 45 s each on one H100.", "HSE06 relaxation and single point, in our DFT code, 2 runs (156 to 157 atoms): 21 to 26 s each on one H100.", "single points in r²SCAN, HSE06, DD-PBE0, HISS, with the search for lower states, in our DFT code (156 atoms): 104 s on one H100.", "single points in HSE06, with the search for lower states, in our DFT code (156 atoms): 41 s on one H100."]}